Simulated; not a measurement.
{"formula": "YMg4Ag2", "space_group": "Cmmm", "property": "optical response and colour of a metal", "method": {"name": "r²SCAN", "program": "dft", "known_error": "In our tests on 21 metals, its reflectance near 633 nm missed the measured one by 4 percentage points in the median, but by 19 to 28 in copper, TiN and AuAl₂, and in an earlier test by 38 in VN."}, "notes": ["The spectrum is that of independent particles, without local fields or spin–orbit coupling. The free electrons' damping isn't calculated, but taken as 0.1 eV. The transitions between bands are smeared by 0.1 eV, and their lifetimes, which would smooth peaks and dips, are left out.", "A reflectance is a flat surface's at normal incidence, and the colour is that of its mirror reflection in daylight. They and ε are means over polarisations. The film is free-standing and has that mean ε, and the sunlight is AM1.5G. The sphere is far smaller than the wavelength, and a value for a range is a mean over photon energy. The dip is the lowest clear local minimum from 390 to 750 nm, and its place is only rough.", "r²SCAN puts the filled d bands of Ag too high, so any transitions from them begin too low, in a true metal by some tenths of an eV.", "The lowest plasmon is taken as the first energy at which ε₁ rises through zero with an ε₂ under 2, or under 5 if that zero is sharp. The strongest peak of energy loss can lie far higher. Over 8 eV ε₁ often grazes zero, so the plasmon can be many eV wide, and another zero could have counted. Its energy hasn't been tested against measurement."], "values": {"unscreened_plasma_energy_of_free_electrons_eV": 6.37, "least_unscreened_plasma_energy_over_polarisations_eV": 5.66, "polarisation_of_plasmon_and_onset": "along c", "lowest_plasmon_eV": 10.39, "interband_onset_eV": null, "reflectance_percent": {"450 nm": 69, "550 nm": 69, "633 nm": 68, "650 nm": 69}, "permittivity_at_633_nm": {"ε1": -11, "ε2": 17}, "dip_in_reflectance": {"wavelength_nm": 480, "reflectance_percent": 67}, "interband_ε2": {"0.5 eV": 76, "0.75 eV": 36, "1 eV": 15, "1.25 eV": 14, "1.5 eV": 16, "2 eV": 16, "3 eV": 7.4, "5 eV": 2.2}, "plasmonic_quality_−ε1/ε2_at_633_nm": 0.67, "colour_CIELAB": {"L*": 86, "a*": 1, "b*": -1, "C*": 1}, "sunlight_absorbed_by_an_opaque_piece_percent": 25, "daylight_through_a_10_nm_film_percent": 26, "width_of_hyperbolic_range_eV": 0.0, "absorption_of_a_small_sphere_in_water_um2_per_um3": {"400 to 700 nm": 16, "700 to 1350 nm": 4.4}, "mean_interband_ε2_from_800_to_2500_nm": 27}, "structure": {"cell": {"a": 4.281, "b": 17.161, "c": 4.239}, "sites": [["Y", "2a", 0, 0, 0], ["Mg", "4i", 0, 0.3203, 0], ["Mg", "4j", 0, 0.179, 0.5], ["Ag", "4j", 0, 0.4224, 0.5]], "relaxed_in": "r²SCAN", "starting_structure": "a calculated one from the Alexandria database"}, "ground_state": {"method": "r²SCAN", "program": "dft", "energy_above_hull_meV_per_atom": 55, "magnetic_order": "none"}, "notes_on_the_results": {"notes": ["The free electrons' plasma energy is 6.37 eV (6.7 along a, 5.7 along b and 6.7 along c). The plasmon is given for light polarised along c, where the crystal conducts best. With the transitions between bands, the lowest plasmon lies at 10.39 eV, where that polarisation's ε₁ rises through zero and ε₂, with the free electrons' part, is 0.50.", "For light polarised along c, the ε₂ of the transitions between bands is already over 1 at 0.3 eV, the lowest energy that is looked at, so no onset is given. A clear window, in which it stays under 1 just above the plasmon, is looked for only where the plasmon lies under 5 eV.", "At 633 nm, by axis, ε is −14 + 13i along a, −6.5 + 23i along b and −14 + 14i along c. Depending on the polarisation, it reflects 72% along a, 62% along b and 71% along c, a contrast of 10 points.", "Between 0.5 and 5 eV, a small sphere of it in water absorbs with its most prominent peak at 4.69 eV, where its cross-section for each volume is 209 μm² per μm³ and ε is −3.5 + 2.1i for the polarisation that absorbs most. The sphere's plasmon needs ε₁ near −3.5 and a small ε₂."]}, "run_times": {"this_property": ["r²SCAN single point with independent-particle optics (7 atoms, 384 k-points, 192-point k-mesh for the optics, 97 bands, k·p interpolation between the k-points): 82 s on 4 vCPUs (Intel Xeon)."]}}